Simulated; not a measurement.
{"material": "amorphous Ge₃₉Se₅₀S₁₁", "family": "selector and phase-change alloys", "design": {"base": "Se", "second": "S", "second_percent": 11, "third": "Ge", "third_percent": 39, "fourth": null, "fourth_percent": 0}, "nominal_atomic_percent": {"Ge": 39.0, "S": 11.0, "Se": 50.0}, "method": "A learned potential (a NEP) cooled 6 melts of about 100 atoms (starting temperature 1200 K) at 0.7 K/ps, under 0.3 GPa, and another, PET-MAD, annealed them. r²SCAN+rVV10 then relaxed each glass's atoms and volume at 0 K. The melts were cooled under a load, which was chosen to bring six trial glasses near their measured densities. So fast a quench leaves more disorder than a real glass has, and the composition may really crystallise or unmix. VASP then calculated the cells in r²SCAN+rVV10 at one k-point, without spin. A cell counts as relaxed if no force is over 0.15 eV/Å. A learned potential proposes how the ions follow a strain or a field, and directions in which it slides are pinned. That can leave one cell's modulus a fifth too high. The moduli are Voigt's averages, an upper bound. Neighbours are counted within 0.4 Å of the sum of their covalent radii but not across four-membered rings, and their means are over the atoms. The mean bond length averages each kind of bond's median. The formation energy is from the elements' crystals and molecules, whose runs had their own cutoff and k-meshes, with no correction. The electrons' responses are plain r²SCAN's. The spectrum is of independent electrons on a finer mesh, with the empty bands raised by HSE06's shift. Tauc's line is fitted where α is 100,000 to 400,000 per cm. The index is at 1550 nm, from that spectrum alone. The index leaves out the defects' absorption, below the Tauc gap or under 0.25 eV in r²SCAN. A nearly gapless cell's index can be a fifth from the others'.", "check_against_measurements": {"summary": "Against measurements on chalcogenide films and glasses, this method's mean error, and its root-mean-square error in a change, were: density 3% low and 4% (32 cases, and 1 with no value); Young's modulus 14% low and 20% (32 cases); index 7% high and 11% (18 cases); dielectric constant κ 4% high and 24% (8 cases, and 2 with no value); Tauc gap 22% low and 29% (27 cases). Over amorphous materials of all sorts, they were 1% high and 2% for 50 bond lengths, and 1% high and 13% for 53 coordination numbers. Between like materials the Tauc gap did no better than predicting no change. There were too few cases to judge dielectric constant κ. No formation energy or thermal conductivity was compared.", "properties": {"density": {"bar": "met", "least_change_taken_as_resolved": "10%"}, "Young's modulus": {"bar": "missed, with an error in a change of 20%, against a bar of 13% and 44% for predicting no change", "least_change_taken_as_resolved": "22%"}, "refractive index": {"bar": "missed, with an error in a change of 11%, against a bar of 3.5% and 22% for predicting no change", "least_change_taken_as_resolved": "13%"}, "mean bond length": {"bar": "missed, with an error in a change of 2.7% among films, against a bar of 2% and 22% for predicting no change", "least_change_taken_as_resolved": "4%"}, "mean coordination number": {"bar": "missed, with an error in a change of 13% (15% among films), against a bar of 10% and 69% for predicting no change", "least_change_taken_as_resolved": "17%"}}, "failed": {"Tauc gap, between like materials": "an error in a change of 29%, against a bar of 9% and 24% for predicting no change"}}, "remarks": ["Tauc's line is fitted to the cells' mean r²SCAN spectrum of independent electrons, raised by that much, where α is 100,000 to 400,000 cm⁻¹."], "density_g_per_cm3": {"mean": 4.212, "standard_error": 0.021, "cells": 6}, "youngs_modulus_gpa": {"mean": 22.414, "standard_error": 0.768, "cells": 6}, "refractive_index": {"mean": 2.654, "standard_error": 0.018, "cells": 4}, "static_dielectric_constant": {"mean": 10.823, "standard_error": 0.272, "cells": 4}, "tauc_gap_ev": {"mean": 1.504, "standard_error": 0.084, "cells": 4}, "mean_coordination": {"mean": 2.747, "standard_error": 0.014, "cells": 6}, "mean_bond_length_angstrom": {"mean": 2.376, "standard_error": 0.003, "cells": 6}, "formation_energy_ev_per_atom": {"mean": -0.201, "standard_error": 0.002, "cells": 6}, "reuss_lower_bound_on_youngs_modulus_gpa": 20.561, "neighbours": {"Ge": {"Ge": {"number": 0.333, "median_distance_angstrom": 2.542}, "S": {"number": 0.573, "median_distance_angstrom": 2.248}, "Se": {"number": 2.782, "median_distance_angstrom": 2.392}}, "S": {"Ge": {"number": 2.03, "median_distance_angstrom": 2.248}}, "Se": {"Ge": {"number": 2.17, "median_distance_angstrom": 2.392}}}, "spectrum": {"note": "Near and below the gap it includes the defect states that so fast a quench leaves.", "photon_energy_ev": [0.5, 1.0, 1.5, 2.0, 2.5, 3.0, 3.5, 4.0, 4.5], "epsilon_2": [0.0, 0.141, 0.592, 1.305, 2.767, 4.533, 5.723, 6.547, 7.324]}, "notes_on_the_results": {"remarks": ["HSE06's highest filled and lowest empty levels at Γ, which may be a defect's, lie 1.51, 0.94, 1.35, 1.32 eV apart in the cells. It puts the six levels on each side of the gap 0.50 eV further apart, on average, than r²SCAN does.", "The cells' own indices are 2.654, 2.696, 2.657, 2.607, and those cells' mean density is 4.184 g/cm³."]}, "run_times": ["melt and quench on a learned NEP in LAMMPS, and an anneal on PET-MAD-S 1.6, 6 runs (100 atoms): 1,357 to 1,400 s each on 4 vCPUs (AMD EPYC).", "r²SCAN+rVV10 relaxation in VASP, 6 runs (100 atoms): 494 to 1,598 s each on 16 vCPUs (AMD EPYC, Intel Xeon).", "r²SCAN response to a field in VASP, 4 runs (100 atoms): 1,577 to 2,764 s each on 16 vCPUs (AMD EPYC).", "r²SCAN+rVV10 force constants in VASP, 4 runs (100 atoms): 594 to 845 s each on 16 vCPUs (AMD EPYC).", "r²SCAN+rVV10 elastic constants in VASP, 6 runs (100 atoms): 727 to 1,247 s each on 16 vCPUs (AMD EPYC).", "HSE06 levels in VASP, 4 runs (100 atoms): 141 to 250 s each on 16 vCPUs (AMD EPYC, Intel Xeon).", "r²SCAN optical spectrum in VASP, 4 runs (100 atoms): 440 to 708 s each on 16 vCPUs (AMD EPYC)."]}